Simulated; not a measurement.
{"formula": "Ni9CuZn2", "space_group": "P4/mmm", "property": "Bader charges", "method": {"name": "r²SCAN, with Bader's analysis of the density", "program": "our DFT code", "known_error": "In our tests on over 100 crystals, our DFT code's and VASP's mean charges of an element differed by 0.01 e in the median, and by about 0.3 e at most, in perchlorates, where our DFT code's match a calculation with all the electrons."}, "notes": ["Sites are numbered by element in the order of the structure's list, and are given only where an element's atoms differ by 0.05 e or more.", "A Bader charge is not an oxidation state: in a salt it's usually smaller, and in an alloy it also counts how the atoms share the space.", "Our own script averages the atoms' charges, and gives any maximum of the density on a bond between two like atoms of a non-metal or metalloid to those atoms.", "Electrons between the atoms, as in an electride, count as an atom's unless the density has a maximum there.", "The remaining notes are on the crystal's structure and ground state.", "r²SCAN can give a metal moments that are too large, or that the real one lacks, and can choose the wrong order."], "structure": {"cell": {"a": 3.521, "c": 10.552}, "sites": [["Ni", "1a", 0, 0, 0], ["Ni", "2e", 0, 0.5, 0.5], ["Ni", "2g", 0, 0, 0.3321], ["Ni", "4i", 0, 0.5, 0.1642], ["Cu", "1c", 0.5, 0.5, 0], ["Zn", "2h", 0.5, 0.5, 0.3323]], "relaxed_in": "r²SCAN", "starting_structure": "a calculated one from the Alexandria database"}, "values": {"mean_charges_e": {"Ni": -0.08, "Cu": 0.05, "Zn": 0.32}, "charges_of_unlike_sites_e": {"Ni1": -0.03, "Ni2": -0.1, "Ni3": -0.1, "Ni4": -0.06}, "mean_basin_volumes_Å3": {"Ni": 11.1, "Cu": 10.5, "Zn": 10.4}}, "ground_state": {"method": "r²SCAN", "program": "our DFT code", "energy_above_hull_meV_per_atom": 33, "magnetic_order": "ferromagnetic"}, "run_times": {"this_property": ["Our DFT code, r²SCAN single point with Bader charges (12 atoms, 726 k-points, spin-polarised): 47 s on 16 vCPUs (AMD EPYC)."]}}